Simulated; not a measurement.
{"formula": "Er3CuSiS7", "space_group": "P6_3", "property": "band gap under pressure", "method": {"name": "r²SCAN, from cells of slightly less and more volume with the shape and atoms relaxed, at 0 K", "program": "our DFT code", "known_error": "In our tests of r²SCAN on nine mostly stiff crystals without moments, the gap's dE/d ln V was on average 1.0 eV from the measured one and its dE/dP 7 meV per GPa, though a soft crystal's error per GPa can be many times that; none of those tests used our PAW files with 4f in the core."}, "notes": ["With 4f held in the core, the band edges are those of the other electrons, and the real crystal may have a 4f level between them.", "The remaining notes are on the crystal's structure and ground state.", "Er is calculated as trivalent, with its 4f electrons held in the core, so their moment and levels are left out. Its PAW file is pslibrary's, regenerated with an added f projector that was set by agreement with VASP.", "r²SCAN puts Cu's and Ag's filled d levels too high, so such a compound's gap is typically 0.6 to 1.1 eV too narrow, and can close."], "structure": {"cell": {"a": 9.769, "c": 5.693}, "sites": [["Er", "6c", 0.1323, 0.358, 0], ["Cu", "2a", 0, 0, 0.4436], ["Si", "2b", "1/3", "2/3", 0.5891], ["S", "2b", "1/3", "2/3", 0.2196], ["S", "6c", 0.0982, 0.259, 0.4634], ["S", "6c", 0.1048, 0.581, 0.7393]], "relaxed_in": "r²SCAN", "starting_structure": "a calculated one from the Materials Project"}, "values": {"gap_slope_with_pressure_meV_per_GPa": -49.5, "gap_slope_with_log_volume_eV": 3.58, "least_direct_gap_slope_with_log_volume_eV": 3.04, "hydrostatic_bulk_modulus_GPa": 72.3}, "ground_state": {"method": "r²SCAN", "program": "our DFT code", "energy_above_hull_meV_per_atom": 0, "band_gap_eV": 2.18, "magnetic_order_without_4f_moments": "none"}, "notes_on_the_results": {"notes": ["With 2% less and more volume (steps of 0.02 in ln V), and the shape and atoms relaxed, the pressure changes by +1.55 and −1.34 GPa, which is a bulk modulus of 72.3 GPa. Each 1% of volume changes a by 0.21% and c by 0.58%.", "The r²SCAN gap changes by −69 meV when squeezed and by +74 meV when stretched, so dE/d ln V is 3.58 eV and dE/dP is −49.5 meV per GPa.", "The least direct gap changes by −58 meV when squeezed and by +63 meV when stretched, so its dE/d ln V is 3.04 eV and its dE/dP is −42.0 meV per GPa."]}, "run_times": {"this_property": ["Our DFT code, r²SCAN relaxation in a fixed cell, 7 runs (24 atoms, 112 k-points): from 18 s (1 step) to 49 s (5 steps) on 16 vCPUs (AMD EPYC), summing to 3.9 min.", "Our DFT code, r²SCAN single point with band energies, 3 runs (24 atoms, 36 k-points, bands at 36 k-points): 18 to 25 s each on 16 vCPUs (AMD EPYC), summing to 62 s.", "Together these used 79 vCPU-minutes."]}}